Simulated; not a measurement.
{"formula": "Ba3Ho2Cu2PtO10", "space_group": "C2/m", "property": "dielectric response", "method": {"name": "r²SCAN finite displacements for the vibrations and the Born charges, by forces and Berry phases, and HSE06 perturbation theory for the electronic permittivity, at 0 K, in its magnetic order", "program": "our DFT code", "known_error": "In our tests of this method on magnetic insulators in which HSE06 gave a value, most of them with a U, the electronic permittivity was typically 5% from the measured one (12 crystals, whose mean errors reached 10%), and the static one typically 7% (15, many measured at room temperature, whose mean errors reached 21%), but no tested crystal had 4f in the core."}, "notes": ["Perturbation theory here doesn't take r²SCAN with spin, so the electronic permittivity is HSE06's, on the same structure.", "The indices and the reflectance, at normal incidence, hold well below the gap and above the vibrations, and the polarisability is by Clausius and Mossotti's relation. A single permittivity is a mean over directions, and the single index and the reflectance follow from the mean electronic permittivity. The principal indices are listed lowest first, and the birefringence is their spread.", "Tensors have x along a and y in the plane of a and b, and a Born tensor is that of the atom at its site's listed position, with a row for each direction of the field. An element's sites are numbered in the structure's order.", "The listed frequencies are harmonic, at Γ and transverse, with each degenerate set given once. Stability away from Γ wasn't calculated.", "The values leave out spin–orbit coupling.", "The remaining notes are on the crystal's structure and ground state.", "Ho is calculated as trivalent, with its 4f electrons held in the core, so their moment and levels are left out. Its PAW file is pslibrary's, regenerated with an added f projector that was set by agreement with VASP.", "The ground state's values with spin–orbit coupling are our DFT code's without it, plus the changes that VASP finds in r²SCAN, since our DFT code can't add it with our PAW files that hold 4f electrons in the core.", "r²SCAN can choose the wrong magnetic order, or give one to a crystal that really has none."], "caution": "Some of these results are doubtful; see the notes after them.", "values": {"static_permittivity": 14.6, "electronic_permittivity": 4.35, "ionic_permittivity": 10.3, "refractive_index": 2.09, "principal_refractive_indices": [2.028, 2.039, 2.186], "birefringence": 0.158, "reflectance_below_the_gap": 0.124, "electronic_polarisability_Å3_per_formula_unit": 32.3, "static_permittivity_tensor": [[13.4, 0, 0], [0, 13.6, 0], [0, 0, 16.9]], "electronic_permittivity_tensor": [[4.59, 0, -0.29], [0, 4.11, 0], [-0.29, 0, 4.35]], "born_charges_e": [{"site": "Ba1", "mean": 3.01, "tensor": [[2.45, 0, 0.17], [0, 3.5, 0], [0.06, 0, 3.08]]}, {"site": "Ba2", "mean": 2.91, "tensor": [[3.31, 0, -0.04], [0, 3.13, 0], [0.12, 0, 2.29]]}, {"site": "Ho", "mean": 3.79, "tensor": [[3.96, 0, 0.08], [0, 3.38, 0], [-0.08, 0, 4.03]]}, {"site": "Cu", "mean": 1.62, "tensor": [[2.13, 0, -0.73], [0, 1.44, 0], [-0.92, 0, 1.28]]}, {"site": "Pt", "mean": 2.28, "tensor": [[2.39, 0, -0.4], [0, 1.51, 0], [-0.14, 0, 2.94]]}, {"site": "O1", "mean": -2.24, "tensor": [[-3.23, 0, -0.06], [0, -1.46, 0], [-0.1, 0, -2.04]]}, {"site": "O2", "mean": -2.04, "tensor": [[-1.8, 0.04, 0.26], [0.01, -2.05, 0.48], [0.27, 0.56, -2.28]]}, {"site": "O3", "mean": -2.32, "tensor": [[-2.49, 0.69, 0.17], [0.68, -2.45, 0.09], [0.25, -0.02, -2.01]]}], "infrared_active_frequencies_cm-1": [75, 85, 92, 111, 118, 130, 130, 149, 166, 180, 187, 241, 264, 273, 280, 305, 307, 337, 348, 397, 413, 457, 458, 533, 560, 569, 605], "permittivity_that_each_adds": [2.06, 0.26, 0.26, 0.82, 0.01, 0.77, 0.59, 0.12, 0.85, 0.29, 0.45, 0.0, 0.04, 0.03, 0.1, 0.27, 1.01, 0.02, 0.71, 0.15, 0.22, 0.06, 0.42, 0.2, 0.17, 0.38, 0.0], "other_optical_frequencies_cm-1": [67, 100, 114, 126, 138, 143, 153, 166, 173, 213, 217, 274, 276, 283, 303, 346, 361, 433, 442, 506, 579, 603, 615, 636], "highest_polar_longitudinal_frequency_cm-1": 667}, "structure": {"cell": {"a": 12.441, "b": 5.807, "c": 7.375, "beta": 105.6}, "sites": [["Ba", "2a", 0, 0, 0], ["Ba", "4i", 0.1525, 0, 0.538], ["Ho", "4i", 0.311, 0, 0.1259], ["Cu", "4i", 0.4101, 0, 0.7995], ["Pt", "2d", 0, 0.5, 0.5], ["O", "4i", 0.333, 0, 0.4508], ["O", "8j", 0.0179, 0.2806, 0.7198], ["O", "8j", 0.1836, 0.2712, 0.1269]], "relaxed_in": "r²SCAN", "starting_structure": "a calculated one from the Materials Project"}, "ground_state": {"method": "r²SCAN", "program": "our DFT code", "energy_above_hull_meV_per_atom": 0, "magnetic_order_without_4f_moments": "antiferromagnetic"}, "notes_on_the_results": {"notes": ["Of the 10.3 that the ions add to the mean permittivity, 2.06 comes from the vibration at 75 cm⁻¹ (kinetic energy 67% Ba and 15% Ho), 1.01 from that at 307 cm⁻¹ (85% O) and 0.85 from that at 166 cm⁻¹ (34% Ho, 21% Pt, 19% Cu, 16% Ba and 10% O). The polar vibrations' mean frequency, weighted by what each adds and taken over inverse squares, is 124 cm⁻¹.", "The lowest optical vibration's kinetic energy is 99% Ba, and the highest one's 100% O.", "Where the gap without exact exchange is narrow or closed, as it is here, HSE06's electronic permittivity can be far off.", "The structure's symmetry forbids piezoelectricity.", "For comparison, the crystal was relaxed again and calculated wholly in PBEsol, with a U of 7 eV on Cu. Its volume there is 1.9% smaller. Its gap on the k-mesh is then 1.17 eV. That gives a mean electronic permittivity of 5.39 and a static one of 16.5, with the lowest vibration at 65 cm⁻¹. That relaxation, and any run in PBEsol with phonons or Berry phases, count in this record's times, but not in its values.", "The remaining notes are on the crystal's structure and ground state.", "Without a U, the gap in r²SCAN of a compound with moments on an open d shell can be several times too narrow."]}, "run_times": {"this_property": ["Our DFT code, r²SCAN finite-difference Γ-point phonons with their ground state (18 atoms, 72 k-points, spin-polarised): 40 min on 16 vCPUs (AMD EPYC).", "Our DFT code, r²SCAN single point with Berry-phase polarisation, 33 runs (18 atoms, 100 k-points, spin-polarised): 21 to 52 s each on 16 vCPUs (AMD EPYC), summing to 18 min.", "Our DFT code, HSE06 single point (18 atoms, 3×3×3 k-mesh, spin-polarised): 3.6 min on 16 vCPUs (AMD EPYC).", "Our DFT code, HSE06 DFPT permittivity and Born charges with their ground state (18 atoms, 3×3×3 k-mesh, spin-polarised): 14 min on 32 vCPUs (AMD EPYC).", "Our DFT code, PBEsol+U single point, 4 runs (18 atoms, spin-polarised): from 33 s to 45 s (both of those: 30 k-points, light settings) on 4 vCPUs, summing to 2.7 min.", "Our DFT code, PBEsol+U single point (18 atoms, 180 k-points, spin-polarised): 46 s on 16 vCPUs (AMD EPYC).", "Our DFT code, PBEsol+U search for the lowest filling of the orbitals, 2 runs (18 atoms, 15 k-points, spin-polarised, light settings): 20 to 22 s each on 4 vCPUs.", "Our DFT code, PBEsol+U relaxation (18 atoms, 36 k-points, spin-polarised, 8 steps): 88 s on 16 vCPUs (AMD EPYC).", "Our DFT code, PBEsol+U single point with band energies, 2 runs (18 atoms, 180 k-points, spin-polarised): 59 s (bands at 30 k-points) and 79 s (bands at 107 k-points) on 16 vCPUs (AMD EPYC).", "Our DFT code, PBEsol+U DFPT Γ-point phonons, permittivity and Born charges with their ground state (18 atoms, 96 k-points, 384-point k-mesh for the field's response in a reduced basis, spin-polarised): 59 min on 16 vCPUs (AMD EPYC).", "Together these used 41 vCPU-hours."]}}